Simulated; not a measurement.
{"formula": "K4HgAs2", "space_group": "R-3m", "property": "surface energy and band edges", "of": {"face": "(1 0 -1 1)", "termination": "K, with K at 0.88 Å and As at 1.45 Å beneath it as cut"}, "method": {"name": "r²SCAN+rVV10 on a slab, with HSE06 for the band edges that are marked so", "program": "dft", "known_error": "In our tests on ten faces, ionisation energies were on average 0.4 eV off in HSE06 and 0.8 in r²SCAN, and up to 1.1 and 1.7 too low (MgO), and seven faces' affinities 0.3 and 0.4 eV off on average, and up to 0.9 and 1.2; the surface energy is untested."}, "notes": ["The cut breaks 7.5 K–As (3.43 to 3.44 Å) bonds per nm², for the two new faces together.", "The slab is bare and stoichiometric. A learned potential (PET-OMat) chose its cut and starting positions, from which r²SCAN+rVV10 relaxed it, with its middle held. A reconstruction may have been missed.", "The values leave out spin–orbit coupling.", "The remaining notes are on the crystal's structure and ground state.", "Without spin–orbit coupling, a narrow gap in r²SCAN+rVV10 of a compound of Sb, Te, Hg or Tl can be too wide as well as too narrow."], "structure": {"cell": {"a": 5.7, "c": 27.749}, "sites": [["K", "6c", 0, 0, 0.2073], ["K", "6c", 0, 0, 0.3878], ["Hg", "3a", 0, 0, 0], ["As", "6c", 0, 0, 0.0894]], "relaxed_in": "r²SCAN+rVV10", "starting_structure": "a measured one from the Crystallography Open Database", "slab": {"atoms": 35, "thickness_A": 24.3, "surface_cell": {"a": 5.7, "b": 9.82, "gamma": 106.9}}}, "values": {"surface_energy_J_per_m2": 0.26, "ionisation_energy_eV": 2.4, "electron_affinity_eV": 1.33, "ionisation_energy_hse06_eV": 2.58, "electron_affinity_hse06_eV": 1.16, "gap_at_face_eV": 1.07, "tensile_surface_stress_averaged_over_directions_N_per_m": 0.4, "outer_atoms_move_out_from_slab_middle_A": {"K": -0.05}}, "ground_state": {"method": "r²SCAN+rVV10", "program": "dft", "energy_above_hull_meV_per_atom": 0, "magnetic_order": "none"}, "run_times": {"this_property": ["The learned potential PET-OMat, first guess at the structure, which DFT may not use (7 atoms): 9 s on 4 vCPUs (Intel Xeon).", "The learned potential PET-OMat, screening and relaxations of candidate slabs, 3 runs (at most 128 atoms): from 57 s (1 face) to 5.6 min (14 faces) on 16 vCPUs (AMD EPYC), summing to 7.6 min.", "r²SCAN+rVV10 relaxation in a fixed cell (14 atoms, 9 k-points, cell with vacuum, 4 steps): 17 s on 4 vCPUs (AMD EPYC).", "r²SCAN+rVV10 relaxation in a fixed cell, 5 runs (cell with vacuum): from 8 s (21 atoms, 9 k-points, 2 steps) to 37 s (42 atoms, 8 k-points, 4 steps) on 16 vCPUs (AMD EPYC), summing to 1.9 min.", "r²SCAN+rVV10 single point, 7 runs: from 6 s (14 atoms, 9 k-points, cell with vacuum) to 15 s (21 atoms, 9 k-points, cell with vacuum) on 4 vCPUs (AMD EPYC), summing to 76 s.", "r²SCAN+rVV10 single point, 5 runs (cell with vacuum): from 12 s (21 atoms, 16 k-points) to 24 s (35 atoms, 16 k-points) on 16 vCPUs (AMD EPYC), summing to 87 s.", "r²SCAN+rVV10 single point with band energies, 3 runs (cell with vacuum): from 12 s (21 atoms, 16 k-points, bands at 12 k-points) to 55 s (42 atoms, 15 k-points, bands at 18 k-points) on 16 vCPUs, summing to 1.9 min.", "r²SCAN+rVV10 single point with band energies, 2 runs (7 atoms, bands at 1 k-point): 6 s (32 k-points) and 7 s (64 k-points) on 4 vCPUs (AMD EPYC).", "HSE06 single point with band energies (7 atoms, 64 k-points, bands at 1 k-point): 14 s on 16 vCPUs (Intel Xeon).", "HSE06 single point, 3 runs (cell with vacuum): from 16 s (14 atoms, 9 k-points) to 91 s (28 atoms, 6 k-points) on 16 vCPUs (AMD EPYC), summing to 2.6 min.", "Together these used 4.3 vCPU-hours.", "These runs were for 3 cuts of its faces together."]}}